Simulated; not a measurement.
{"formula": "Tb(OH)2Cl", "space_group": "P2_1/m", "property": "lattice thermal conductivity", "of": {"temperature_K": 600}, "method": {"name": "the phonons' Boltzmann equation with three-phonon, four-phonon and isotope scattering, and wave-like tunnelling between branches, on forces from r²SCAN+rVV10", "program": "Our DFT code, phono3py 4.13 and FourPhonon 1.3, with our own scripts for the force constants", "known_error": "In our tests near 300 K, some in PBEsol, crystals that were too anharmonic for this method or had imaginary modes came out at 0.3 to 4 times the measured value."}, "notes": ["Wavevectors q are in the reciprocal axes of the conventional cell.", "Our tests of these vibrations against measurement had no crystal with a partly filled 4f shell in the core.", "The remaining notes are on the crystal's structure and ground state.", "Tb is calculated as trivalent, with its 4f electrons held in the core, so their moment and levels are left out. Its PAW file is pslibrary's, regenerated with an added f projector that was set by agreement with VASP.", "Tb's filled 4f level can really lie above the anions' bands, and narrow the gap greatly.", "The gap in r²SCAN+rVV10 is usually too narrow, unless a real 4f level lies inside it."], "caution": "Some of these results are doubtful; see the notes after them.", "values": {"conductivity_W_per_m_K": null}, "structure": {"cell": {"a": 6.054, "b": 3.686, "c": 6.642, "beta": 110.88}, "sites": [["Tb", "2e", 0.1982, 0.25, 0.3744], ["O", "2e", 0.0659, 0.25, 0.6636], ["O", "2e", 0.6017, 0.25, 0.4153], ["H", "2e", 0.1851, 0.25, 0.8067], ["H", "2e", 0.6178, 0.25, 0.2756], ["Cl", "2e", 0.7416, 0.25, 0.9369]], "relaxed_in": "r²SCAN+rVV10", "starting_structure": "a measured one from the Crystallography Open Database"}, "ground_state": {"method": "r²SCAN+rVV10", "program": "our DFT code", "energy_above_hull_meV_per_atom": 0, "magnetic_order_without_4f_moments": "none"}, "notes_on_the_results": {"notes": ["The conductivity isn't settled, since the calculation gives its phonons a mean width of 25.0% of their frequencies, counting none as over 100%, which is too wide for the method, whose limit is 8%. That width may be the method's error, since the crystal has stiff bonds, with phonons up to 3739 cm⁻¹, and where such bonds swing, as in a molecular ion, this method can overstate four-phonon scattering. Without four-phonon scattering, whose calculated rates are unsure once they are so high, the mean width would be 3.7%. The fitted force constants give no imaginary phonon.", "The solution itself came to 2.32 W/(m K), as a mean over directions. That and the figures below may be far off, and count as no values. In our tests, crystals that were too anharmonic mostly came out at 0.4 to 0.9 times their measured conductivities, but CuI at 4 times. The force constants were fitted to the forces in 118 randomly displaced supercells, with Born charges found by perturbation theory in our DFT code with r²SCAN.", "By direction, the solution came to 2.03 W/(m K) along a, 2.66 along b and 2.43 along c, and its principal values are 1.84, 2.46 and 2.66. The lowest lies 13° from the normal to b and c.", "The heat capacity is 2.93 MJ/(m³ K). In displacements as large as classical thermal motion's, the cubic forces are 25% of the harmonic ones. The strongest bonds set that figure, which says little of a loosely held atom. Over all the modes, most of which carry little heat, the phonons' widths are on average 25.0% of their frequencies, and would be 3.7% without four-phonon scattering. Four-phonon collisions make 28% of the scattering of those that carry the heat.", "Half of the heat is carried by phonons below 56 cm⁻¹, and nine tenths below 164, in a spectrum that reaches 3739 and whose widest gap runs from 847 to 3707. Half is carried by free paths of over 7.9 nm, in modes that hold 0.84% of the heat capacity. Half is carried by phonons that are faster than 2.6 km/s, and half by those that live longer than 3.0 ps. These medians follow whichever modes still carry the heat, so more scattering can raise them.", "By frequency, in steps of 50 cm⁻¹ from zero, the shares of the heat are 41, 33, 14, 5, 0, 1 and 2%, with 4% above 350. By branch, counted from the lowest at each wavevector, the first 6 carry 12, 28, 34, 4, 4 and 4%, and the other 30 together 13%.", "These are the 8 modes with the largest shares of the heat on this mesh of 637 wavevectors, each with its number of equivalent wavevectors, its frequency, speed and lifetime, and their joint share: branch 3 at q = (0, 1/13, 0), ×2, 38 cm⁻¹, 5.3 km/s, 20 ps, 6.0%; branch 3 at q = (1/7, 0, −1/7), ×2, 40 cm⁻¹, 4.2 km/s, 14 ps, 3.2%; branch 3 at q = (0, 0, 1/7), ×2, 34 cm⁻¹, 4.2 km/s, 14 ps, 2.9%; branch 3 at q = (1/7, 0, 0), ×2, 33 cm⁻¹, 4.0 km/s, 13 ps, 2.6%; branch 3 at q = (1/7, 1/13, −1/7), ×4, 56 cm⁻¹, 4.6 km/s, 6.0 ps, 2.6%; branch 2 at q = (0, 1/13, 0), ×2, 23 cm⁻¹, 3.2 km/s, 21 ps, 2.4%; branch 3 at q = (1/7, 1/13, 0), ×4, 54 cm⁻¹, 4.7 km/s, 4.8 ps, 2.2%; branch 2 at q = (0, 1/13, 1/7), ×4, 29 cm⁻¹, 2.6 km/s, 15 ps, 2.1%. The modes nearest Γ also stand for the longer waves that the mesh misses, so their shares, and those of the lowest frequencies, depend on the mesh. The four-phonon rates are sampled at random, so the lifetime and share of a mode that is scattered mostly that way can be far off.", "It would be 41% higher without four-phonon scattering, the same with one isotope of each element, and 1% lower by relaxation times, which treat every collision as resisting the flow. Tunnelling between modes gives 37% of it, or 0.86 W/(m K), which is left out of the shares of the heat above. Our own correction for the longest sound waves, which phono3py's mesh samples poorly, gives 9% of the conductivity. In grains of 100 nm, whose walls scatter every phonon, it is 2.07 W/(m K), or 89% as much. That includes 0.86 W/(m K) of tunnelling, which was calculated again with the walls' scattering added to the modes' widths. Of the heat in those grains, tunnelling aside, half is carried below 65 cm⁻¹ and nine tenths below 178, and the lowest three branches carry 70%. With tunnelling, the conductivity within such a grain is 1.81 W/(m K) along a, 2.30 along b and 2.23 along c. Tunnelling isn't calculated again for the mean values without four-phonon scattering and with one isotope of each element, but is held at 0.86 W/(m K).", "By the fitted force constants, the lowest optical mode at Γ is 100 cm⁻¹, moving the atoms mostly along a, with 82% of its kinetic energy on Cl and 15% on Tb; and the lowest mode of the waves that double the cell, at q = (0, 0, 1/2), is 29 cm⁻¹, moving the atoms mostly along a, with 82% of its kinetic energy on Tb and 15% on O. Under 40 cm⁻¹ the fit can be off by tens of cm⁻¹, and can hide a weak instability. A mode can be low because its atoms are heavy, so these shares needn't show which atom is held most loosely.", "At 600 K its phonons are strongly damped. Heat then also shifts their frequencies, which is left out, and can change the value by a third or more. The widths and the four-phonon share may be too high, and the conductivity too low, since the crystal has stiff bonds, with phonons up to 3739 cm⁻¹, and where such bonds swing, as in a molecular ion, this method can overstate four-phonon scattering. The 4f levels of Tb, which scatter phonons and hold heat in a real crystal, are left out. Hydrogen's zero-point motion is large, and its effect on the force constants is left out. In our test, r²SCAN gave LiH 1.5 times its measured conductivity, and NaH 3 times a pressed pellet's.", "A separate calculation of its harmonic spectrum, by frozen waves, found no imaginary mode at its own wavevectors."]}, "run_times": {"this_property": ["Drawing of randomly displaced supercells: 1 s on 4 vCPUs (AMD EPYC).", "Our DFT code, r²SCAN+rVV10 single point, 60 runs: from 8 s (36 atoms, 2×2×2 k-mesh) to 16 s (60 atoms, 4 k-points) on 4 vCPUs (AMD EPYC), summing to 12 min.", "Our DFT code, r²SCAN+rVV10 single point, 62 runs: from 6 s (36 atoms, 18 k-points) to 13 s (60 atoms, 2×2×2 k-mesh) on 16 vCPUs (AMD EPYC), summing to 9.8 min.", "Our DFT code, r²SCAN DFPT permittivity and Born charges with their ground state (12 atoms, 60 k-points, 144-point k-mesh for the field's response in a reduced basis, 384-point k-mesh for the sum of the electric susceptibility): 52 s on 16 vCPUs (AMD EPYC).", "phono3py and FourPhonon, phonon Boltzmann transport with three-phonon scattering and randomly sampled four-phonon processes, after a fit of force constants to given forces (12 atoms, 637 three-phonon q-points): 3.0 min on 16 vCPUs (AMD EPYC).", "Together these used 4.4 vCPU-hours."]}}